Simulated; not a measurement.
{"series": "on amorphous SiO₂ with 4.1 OH per nm²: first MMe(NMe₂)₃ binds at O–H and loses NMe₂ as HNMe₂; and in this step the grafted group loses NMe₂ as HNMe₂ to another O–H", "what_changes": "the central atom M", "about": "These values are gathered from the members' own records, and the series may have further members that aren't given here. A pair of members is compared in the methods that have both. The methods disagree on it if two put it in opposite orders, each by more than any stated margin, and it's otherwise too close to tell if one is within that margin. Signs are counted likewise. A percentage is null where the mean size is within the margin. Agreement between methods doesn't show that they're right.", "quantities": [{"quantity": "the barrier from the lowest earlier minimum on the surface to the saddle, in eV", "methods_and_checks": ["Plane-wave PAW DFT on slabs in VASP 6.6.1, with no zero-point terms. A learned potential proposed the structures, r²SCAN+rVV10 converged them, and any other method is a single point on those. This sort of step missed our check against measurements. Against 4 measured apparent activation energies, of silanes with silica's OH and of water with Al–CH₃, with zero-point terms added, r²SCAN+rVV10 was off by 0.27 eV on average (31% of their mean size), and too low in 2. On the same structures the error was 0.26 eV (30%) in HSE06-D3(BJ), 0.28 eV (33%) in rev-vdW-DF2, 0.48 eV (56%) in RPBE. Of 5 differences over 0.3 eV between those cases, r²SCAN+rVV10 had the right sign in 3, and was off by 0.45 eV (55%) on average. One reference was measured in supercritical CO₂, and one is our slope through two measured rates. No barrier of a metal precursor, or on a nitride, was checked. As a rough test of energies, one molecule's ligand exchanges in r²SCAN+rVV10 released this share of a whole cycle's measured heat, which includes the film's condensation: 72% for Al₂O₃. These checks, and any counts of repeated searches, are from calculations in our DFT code, another code. On our DFT code's structures for 81 cases, VASP's barriers and energies differed from that code's by a mean 0.016 eV in r²SCAN+rVV10 (1.4% of their mean size), by 0.009 eV or less in HSE06-D3(BJ) and RPBE (under 1%), and by 0.031 eV in rev-vdW-DF2 (3%). In the 38 quickest of 64 cases that were repeated whole, r²SCAN+rVV10's values differed by a median 0.013 eV (1%). But three of those searches ended with another path or site, and had values up to fourfold, or 1.5 eV, apart. RPBE has no dispersion term, so can put a state that dispersion binds, as it does a large adsorbed molecule, far too high. The methods' agreement is therefore also counted without it. A value “on a cluster” is a hybrid's on the slab, corrected to the named method on a cluster that is cut from it, and so isn't independent of that hybrid's."], "members": [{"member": "Si", "note": "Its own record lists a doubt. Its first exchange was kept to paired silanols, and so may be at another site than that exchange's own record has. It lies at whichever site of one amorphous patch its own search chose, so a difference from another member can be that of their sites.", "r²SCAN+rVV10": 0.93, "CCSD(T) on a cluster": 1.02, "HSE06-D3(BJ)": 1.05, "rev-vdW-DF2": 0.91, "RPBE": 0.93, "ωB97M-V on a cluster": 0.98}, {"member": "Sn", "note": "Its own record lists a doubt. Its first exchange was kept to paired silanols, and so may be at another site than that exchange's own record has. It lies at whichever site of one amorphous patch its own search chose, so a difference from another member can be that of their sites.", "r²SCAN+rVV10": 0.43, "CCSD(T) on a cluster": 0.56, "HSE06-D3(BJ)": 0.5, "rev-vdW-DF2": 0.42, "RPBE": 0.21, "ωB97M-V on a cluster": 0.54}], "agreement": {"margin": 0.03, "all methods but CCSD(T) on a cluster and RPBE and ωB97M-V on a cluster": {"on_each_member's_sign": {"agree": 2, "disagree": 0}, "on_each_pair's_order": {"agree": 1, "disagree": 0}}, "all methods": {"on_each_member's_sign": {"agree": 2, "disagree": 0}, "on_each_pair's_order": {"agree": 1, "disagree": 0}}, "HSE06-D3(BJ) against r²SCAN+rVV10": {"on_each_member's_sign": {"agree": 2, "disagree": 0}, "on_each_pair's_order": {"agree": 1, "disagree": 0}, "mean_difference": 0.095, "mean_absolute_difference_as_percent_of_the_mean_size": 14.0, "mean_absolute_difference_in_changes_between_members_as_percent_of_their_mean_size": 10.0}, "rev-vdW-DF2 against r²SCAN+rVV10": {"on_each_member's_sign": {"agree": 2, "disagree": 0}, "on_each_pair's_order": {"agree": 1, "disagree": 0}, "mean_difference": -0.015, "mean_absolute_difference_as_percent_of_the_mean_size": 2.2, "mean_absolute_difference_in_changes_between_members_as_percent_of_their_mean_size": 2.0}, "CCSD(T) on a cluster against r²SCAN+rVV10": {"on_each_member's_sign": {"agree": 2, "disagree": 0}, "on_each_pair's_order": {"agree": 1, "disagree": 0}, "mean_difference": 0.11, "mean_absolute_difference_as_percent_of_the_mean_size": 16.2, "mean_absolute_difference_in_changes_between_members_as_percent_of_their_mean_size": 8.0}, "RPBE against r²SCAN+rVV10": {"on_each_member's_sign": {"agree": 2, "disagree": 0}, "on_each_pair's_order": {"agree": 1, "disagree": 0}, "mean_difference": -0.11, "mean_absolute_difference_as_percent_of_the_mean_size": 16.2, "mean_absolute_difference_in_changes_between_members_as_percent_of_their_mean_size": 44.0}, "ωB97M-V on a cluster against r²SCAN+rVV10": {"on_each_member's_sign": {"agree": 2, "disagree": 0}, "on_each_pair's_order": {"agree": 1, "disagree": 0}, "mean_difference": 0.08, "mean_absolute_difference_as_percent_of_the_mean_size": 11.8, "mean_absolute_difference_in_changes_between_members_as_percent_of_their_mean_size": 12.0}}}, {"quantity": "the largest rise on the whole way from the reactants to the products, any desorption included, in eV", "methods_and_checks": ["Plane-wave PAW DFT on slabs in VASP 6.6.1, with no zero-point terms. A learned potential proposed the structures, r²SCAN+rVV10 converged them, and any other method is a single point on those. This sort of step missed our check against measurements. Against 4 measured apparent activation energies, of silanes with silica's OH and of water with Al–CH₃, with zero-point terms added, r²SCAN+rVV10 was off by 0.27 eV on average (31% of their mean size), and too low in 2. On the same structures the error was 0.26 eV (30%) in HSE06-D3(BJ), 0.28 eV (33%) in rev-vdW-DF2, 0.48 eV (56%) in RPBE. Of 5 differences over 0.3 eV between those cases, r²SCAN+rVV10 had the right sign in 3, and was off by 0.45 eV (55%) on average. One reference was measured in supercritical CO₂, and one is our slope through two measured rates. No barrier of a metal precursor, or on a nitride, was checked. As a rough test of energies, one molecule's ligand exchanges in r²SCAN+rVV10 released this share of a whole cycle's measured heat, which includes the film's condensation: 72% for Al₂O₃. These checks, and any counts of repeated searches, are from calculations in our DFT code, another code. On our DFT code's structures for 81 cases, VASP's barriers and energies differed from that code's by a mean 0.016 eV in r²SCAN+rVV10 (1.4% of their mean size), by 0.009 eV or less in HSE06-D3(BJ) and RPBE (under 1%), and by 0.031 eV in rev-vdW-DF2 (3%). In the 38 quickest of 64 cases that were repeated whole, r²SCAN+rVV10's values differed by a median 0.013 eV (1%). But three of those searches ended with another path or site, and had values up to fourfold, or 1.5 eV, apart. RPBE has no dispersion term, so can put a state that dispersion binds, as it does a large adsorbed molecule, far too high. The methods' agreement is therefore also counted without it. A value “on a cluster” is a hybrid's on the slab, corrected to the named method on a cluster that is cut from it, and so isn't independent of that hybrid's."], "members": [{"member": "Si", "note": "Its own record lists a doubt. Its first exchange was kept to paired silanols, and so may be at another site than that exchange's own record has. It lies at whichever site of one amorphous patch its own search chose, so a difference from another member can be that of their sites.", "r²SCAN+rVV10": 0.93, "CCSD(T) on a cluster": 1.02, "HSE06-D3(BJ)": 1.05, "rev-vdW-DF2": 0.91, "RPBE": 0.93, "ωB97M-V on a cluster": 0.98}, {"member": "Sn", "note": "Its own record lists a doubt. Its first exchange was kept to paired silanols, and so may be at another site than that exchange's own record has. It lies at whichever site of one amorphous patch its own search chose, so a difference from another member can be that of their sites.", "r²SCAN+rVV10": 1.08, "CCSD(T) on a cluster": 1.02, "HSE06-D3(BJ)": 0.95, "rev-vdW-DF2": 0.96, "RPBE": 0.23, "ωB97M-V on a cluster": 1.01}], "agreement": {"margin": 0.03, "all methods but CCSD(T) on a cluster and RPBE and ωB97M-V on a cluster": {"on_each_member's_sign": {"agree": 2, "disagree": 0}, "on_each_pair's_order": {"agree": 0, "disagree": 1}}, "all methods": {"on_each_member's_sign": {"agree": 2, "disagree": 0}, "on_each_pair's_order": {"agree": 0, "disagree": 1}}, "HSE06-D3(BJ) against r²SCAN+rVV10": {"on_each_member's_sign": {"agree": 2, "disagree": 0}, "on_each_pair's_order": {"agree": 0, "disagree": 1}, "mean_difference": -0.005, "mean_absolute_difference_as_percent_of_the_mean_size": 12.4, "mean_absolute_difference_in_changes_between_members_as_percent_of_their_mean_size": 166.7}, "rev-vdW-DF2 against r²SCAN+rVV10": {"on_each_member's_sign": {"agree": 2, "disagree": 0}, "on_each_pair's_order": {"agree": 1, "disagree": 0}, "mean_difference": -0.07, "mean_absolute_difference_as_percent_of_the_mean_size": 7.0, "mean_absolute_difference_in_changes_between_members_as_percent_of_their_mean_size": 66.7}, "CCSD(T) on a cluster against r²SCAN+rVV10": {"on_each_member's_sign": {"agree": 2, "disagree": 0}, "on_each_pair's_order": {"agree": 0, "disagree": 0, "too_close_to_tell": 1}, "mean_difference": 0.015, "mean_absolute_difference_as_percent_of_the_mean_size": 7.5, "mean_absolute_difference_in_changes_between_members_as_percent_of_their_mean_size": 100.0}, "RPBE against r²SCAN+rVV10": {"on_each_member's_sign": {"agree": 2, "disagree": 0}, "on_each_pair's_order": {"agree": 0, "disagree": 1}, "mean_difference": -0.425, "mean_absolute_difference_as_percent_of_the_mean_size": 42.3, "mean_absolute_difference_in_changes_between_members_as_percent_of_their_mean_size": 566.7}, "ωB97M-V on a cluster against r²SCAN+rVV10": {"on_each_member's_sign": {"agree": 2, "disagree": 0}, "on_each_pair's_order": {"agree": 0, "disagree": 0, "too_close_to_tell": 1}, "mean_difference": -0.01, "mean_absolute_difference_as_percent_of_the_mean_size": 6.0, "mean_absolute_difference_in_changes_between_members_as_percent_of_their_mean_size": 80.0}}}, {"quantity": "the reaction energy, in eV", "methods_and_checks": ["Plane-wave PAW DFT on slabs in VASP 6.6.1, with no zero-point terms. A learned potential proposed the structures, r²SCAN+rVV10 converged them, and any other method is a single point on those. This sort of step missed our check against measurements. Against 4 measured apparent activation energies, of silanes with silica's OH and of water with Al–CH₃, with zero-point terms added, r²SCAN+rVV10 was off by 0.27 eV on average (31% of their mean size), and too low in 2. On the same structures the error was 0.26 eV (30%) in HSE06-D3(BJ), 0.28 eV (33%) in rev-vdW-DF2, 0.48 eV (56%) in RPBE. Of 5 differences over 0.3 eV between those cases, r²SCAN+rVV10 had the right sign in 3, and was off by 0.45 eV (55%) on average. One reference was measured in supercritical CO₂, and one is our slope through two measured rates. No barrier of a metal precursor, or on a nitride, was checked. As a rough test of energies, one molecule's ligand exchanges in r²SCAN+rVV10 released this share of a whole cycle's measured heat, which includes the film's condensation: 72% for Al₂O₃. These checks, and any counts of repeated searches, are from calculations in our DFT code, another code. On our DFT code's structures for 81 cases, VASP's barriers and energies differed from that code's by a mean 0.016 eV in r²SCAN+rVV10 (1.4% of their mean size), by 0.009 eV or less in HSE06-D3(BJ) and RPBE (under 1%), and by 0.031 eV in rev-vdW-DF2 (3%). In the 38 quickest of 64 cases that were repeated whole, r²SCAN+rVV10's values differed by a median 0.013 eV (1%). But three of those searches ended with another path or site, and had values up to fourfold, or 1.5 eV, apart. RPBE has no dispersion term, so can put a state that dispersion binds, as it does a large adsorbed molecule, far too high. The methods' agreement is therefore also counted without it. A value “on a cluster” is a hybrid's on the slab, corrected to the named method on a cluster that is cut from it, and so isn't independent of that hybrid's."], "members": [{"member": "Si", "note": "Its own record lists a doubt. Its first exchange was kept to paired silanols, and so may be at another site than that exchange's own record has. It lies at whichever site of one amorphous patch its own search chose, so a difference from another member can be that of their sites.", "r²SCAN+rVV10": 0.39, "CCSD(T) on a cluster": 0.37, "HSE06-D3(BJ)": 0.41, "rev-vdW-DF2": 0.42, "RPBE": -0.35, "ωB97M-V on a cluster": 0.38}, {"member": "Sn", "note": "Its own record lists a doubt. Its first exchange was kept to paired silanols, and so may be at another site than that exchange's own record has. It lies at whichever site of one amorphous patch its own search chose, so a difference from another member can be that of their sites.", "r²SCAN+rVV10": 0.41, "HSE06-D3(BJ)": 0.49, "rev-vdW-DF2": 0.47, "RPBE": -0.21}], "agreement": {"margin": 0.03, "all methods but CCSD(T) on a cluster and RPBE and ωB97M-V on a cluster": {"on_each_member's_sign": {"agree": 2, "disagree": 0}, "on_each_pair's_order": {"agree": 0, "disagree": 0, "too_close_to_tell": 1}}, "all methods": {"on_each_member's_sign": {"agree": 0, "disagree": 2}, "on_each_pair's_order": {"agree": 0, "disagree": 0, "too_close_to_tell": 1}}, "HSE06-D3(BJ) against r²SCAN+rVV10": {"on_each_member's_sign": {"agree": 2, "disagree": 0}, "on_each_pair's_order": {"agree": 0, "disagree": 0, "too_close_to_tell": 1}, "mean_difference": 0.05, "mean_absolute_difference_as_percent_of_the_mean_size": 12.5, "mean_absolute_difference_in_changes_between_members_as_percent_of_their_mean_size": null}, "rev-vdW-DF2 against r²SCAN+rVV10": {"on_each_member's_sign": {"agree": 2, "disagree": 0}, "on_each_pair's_order": {"agree": 0, "disagree": 0, "too_close_to_tell": 1}, "mean_difference": 0.045, "mean_absolute_difference_as_percent_of_the_mean_size": 11.2, "mean_absolute_difference_in_changes_between_members_as_percent_of_their_mean_size": null}, "RPBE against r²SCAN+rVV10": {"on_each_member's_sign": {"agree": 0, "disagree": 2}, "on_each_pair's_order": {"agree": 0, "disagree": 0, "too_close_to_tell": 1}, "mean_difference": -0.68, "mean_absolute_difference_as_percent_of_the_mean_size": 170.0, "mean_absolute_difference_in_changes_between_members_as_percent_of_their_mean_size": null}}}]}